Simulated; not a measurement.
{"formula": "AgCuAl2S4", "space_group": "I-42m", "property": "vacancy", "of": {"defect": "Al vacancy", "ends_as": "Cu on Al's site beside a vacancy of Cu", "charge": 0}, "method": {"name": "r²SCAN supercell, relaxed in a fixed cell", "program": "dft", "known_error": "In 25 pure metals the vacancy's energy was 0.3 eV from the measured one on average and up to 1.1 eV off, and five vacancies other than O's in compounds with a gap were 0.2 to 1.1 eV too low; no alloy or metallic compound was checked, and of magnetic compounds only two oxides, whose O vacancies were 0.3 and 0.9 eV too high."}, "notes": ["It is in a supercell of 64 atoms that repeats every 10.6 Å.", "In the compound the chemical potential of Al is at most its element's, and wherever it is lower, the vacancy costs less by as much.", "This functional tends to spread holes that may really be localised, with a distortion and a deep level, and no starting structure was made to localise a single one.", "Only the neutral defect was calculated, though in a crystal with a gap a charged one may cost less.", "The remaining notes are on the crystal's structure and ground state.", "r²SCAN puts Cu's and Ag's filled d levels too high, so such a compound's gap is typically 0.6 to 1.1 eV too narrow, and can close."], "caution": "Some of these results are doubtful; see the notes after them.", "values": {"formation_energy_with_its_atom_put_in_its_element_eV": 3.87, "the_same_with_no_atom_moved_eV": 5.26, "element_as": "fcc Al (space group Fm-3m)", "change_of_net_moment_muB": null}, "structure": {"cell": {"a": 5.307, "c": 11.192}, "sites": [["Ag", "2a", 0, 0, 0], ["Cu", "2b", 0, 0, 0.5], ["Al", "4d", 0, 0.5, 0.25], ["S", "8i", 0.2329, 0.2329, 0.3651]], "relaxed_in": "r²SCAN", "starting_structure": "a calculated one from the Alexandria database"}, "ground_state": {"method": "r²SCAN", "program": "dft", "energy_above_hull_meV_per_atom": 39, "magnetic_order": "none"}, "notes_on_the_results": {"notes": ["Relaxing moves the nearest atoms: 4 S by 0.01 Å outwards on average. One Cu atom moves into the empty site and leaves its own, so the defect is an antisite beside a vacancy of Cu. The distances that shorten by 0.4 Å or more, to under 3.6 Å, are 1 Cu–S from 5.82 to 2.29 Å and 2 Cu–S from 4.53 to 2.31 Å.", "It has a moment of 2.76 μB. This cell's electrons don't divide between the spins in whole numbers, as a lone defect's would, so its moment is unsure. The crystal's gap in r²SCAN is 1.82 eV, and the vacancy leaves 3.0 holes in the valence band or near it. Electrons or holes crowd the band of so small a cell, and an estimate of that, 0.08 eV, has been taken off the energy.", "A learned potential (PET-OMat) gave DFT its first guess, and found no other low minimum by pushing the atoms around this vacancy. Three further starting structures for DFT had a new bond between two of the vacancy's anions, or one anion moved into the empty site. Those gave no clearly lower form. The potential also relaxed nearby atoms of other elements into the empty site. Only its lowest result was a further starting structure for DFT, with one Cu moved in from 3.9 Å away. That led to the lowest form. No run began with a new bond between the anions around the site that the Cu left, which might lower the form with the moved Cu. A form with the site still empty could persist behind a barrier, which wasn't calculated. Such a search can miss a still lower form. Also relaxed: the same site from its first guess, 0.83 eV higher (its largest move is Ag's 0.21 Å); the same site from a starting structure with bonded anions, 1.54 eV higher (its largest move is S's 1.05 Å and its shortest new contact is S–S at 2.19 Å). Part of that comparison is only on the relaxation's coarser k-points."]}, "run_times": {"this_property": ["The learned potential PET-OMat, relaxations of a supercell with a vacancy (63 atoms, 1 defect position): 45 s on 16 vCPUs (Intel Xeon).", "r²SCAN relaxation in a fixed cell, 8 runs (63 atoms, 9 k-points): from 21 s (5 steps) to 76 s (spin-polarised, 4 steps) on 16 vCPUs (AMD EPYC), summing to 7.2 min.", "r²SCAN single point, 14 runs (63 atoms, spin-polarised): from 20 s to 57 s (both of those: 9 k-points) on 16 vCPUs (AMD EPYC), summing to 9.2 min.", "r²SCAN single point, 2 runs (8 atoms): 7 s (72 k-points) and 11 s (128 k-points) on 4 vCPUs.", "r²SCAN relaxation in a fixed cell, 3 runs (9 k-points): from 30 s (64 atoms, 5 steps) to 3.0 min (63 atoms, spin-polarised, 3 steps) on 16 vCPUs (Intel Xeon), summing to 4.4 min.", "r²SCAN single point, 9 runs (63 atoms, spin-polarised): from 3.8 min to 26 min (both of those: 9 k-points) on 4 vCPUs (Intel Xeon), summing to 65 min.", "Together these used 10 vCPU-hours.", "Its runs, timed or not, include those on the perfect crystal, but not any shared ones behind its element's energy.", "Besides those, the learned potential PET-OMat, relaxations with an atom of another element moved into the empty site: 6 min on 16 vCPUs (AMD EPYC), for 64 vacancies at once."]}}